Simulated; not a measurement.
{"formula": "V3B2", "space_group": "P4/mbm", "property": "vacancy", "of": {"defect": "V vacancy", "site": ["V", "2a", 0, 0, 0], "charge": 0}, "method": {"name": "r²SCAN supercell, relaxed in a fixed cell", "program": "dft", "known_error": "In 25 pure metals the vacancy's energy was 0.3 eV from the measured one on average and up to 1.1 eV off; no alloy or metallic compound was checked, and of magnetic compounds only two oxides, whose O vacancies were 0.3 and 0.9 eV too high."}, "notes": ["It is in a supercell of 80 atoms that repeats every 10.1 Å.", "In the compound the chemical potential of V is at most its element's, and wherever it is lower, the vacancy costs less by as much.", "An element's sites are numbered in the order in which the structure lists them."], "structure": {"cell": {"a": 5.701, "c": 3.007}, "sites": [["V", "2a", 0, 0, 0], ["V", "4h", 0.1783, 0.6783, 0.5], ["B", "4g", 0.3892, 0.8892, 0]], "relaxed_in": "r²SCAN", "starting_structure": "a measured one from the Crystallography Open Database"}, "values": {"formation_energy_with_its_atom_put_in_its_element_eV": 3.95, "the_same_with_no_atom_moved_eV": 4.07, "element_as": "bcc V (space group Im-3m)", "change_of_net_moment_muB": 0.0}, "ground_state": {"method": "r²SCAN", "program": "dft", "energy_above_hull_meV_per_atom": 0, "magnetic_order": "none"}, "notes_on_the_results": {"notes": ["Of the sites that DFT relaxed, the cheapest is V1.", "Relaxing moves the nearest atoms: 4 B by 0.04 Å outwards on average; 8 V by 0.03 Å inwards on average.", "A learned potential (PET-OMat) gave DFT its first guess, and found no other low minimum by pushing the atoms around this vacancy. A further site was relaxed only with that potential, which puts V2 higher, though it can misrank them."]}, "run_times": {"this_property": ["The learned potential PET-OMat, relaxations of a supercell with a vacancy (79 atoms, 2 defect positions): 30 s on 16 vCPUs (AMD EPYC).", "r²SCAN relaxation in a fixed cell, 2 runs (3×3×3 k-mesh): 82 s (79 atoms, 3 steps) and 2.2 min (80 atoms, 4 steps) on 16 vCPUs.", "r²SCAN single point, 4 runs (79 atoms): from 27 s (3×3×3 k-mesh) to 99 s (3×3×3 k-mesh, spin-polarised) on 16 vCPUs (AMD EPYC), summing to 5.2 min.", "r²SCAN single point, 2 runs (10 atoms): 3 s (216 k-points) and 10 s (1,536 k-points) on 4 vCPUs (AMD EPYC).", "Together these used 2.5 vCPU-hours.", "Its runs, timed or not, include those on the perfect crystal, but not any shared ones behind its element's energy."]}}